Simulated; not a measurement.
{"formula": "GaAl3O6", "space_group": "R-3", "property": "spin–orbit splittings at the band edges", "method": {"name": "r²SCAN with spin–orbit coupling", "program": "dft", "known_error": "In our tests on 11 semiconductors with no atom heavier than tellurium, r²SCAN's split-off energies were typically 5% under the measured ones (in Carrier and Wei, arXiv:cond-mat/0403409), while its gaps are usually too narrow, and its spin splittings have had only one test against measurement (Sakano et al., arXiv:1205.3005)."}, "notes": ["The bands, and so the gap, were made self-consistent with spin–orbit coupling, with no atom moved.", "The crystal has an inversion, which with time reversal keeps every level twofold, so no band's spins are split.", "Coordinates of k are in the reciprocal axes of the conventional cell.", "The remaining notes are on the crystal's structure and ground state.", "The gap in r²SCAN is typically 20 to 30% too narrow, by our tests."], "values": {"r²SCAN_gap_without_the_coupling_eV": 5.83, "r²SCAN_gap_with_the_coupling_eV": 5.82, "valence_top_at": "near k = (0.14, 0.12, 0.18)", "conduction_bottom_at": "Γ", "valence_spin_splitting_meV": 0, "valence_spin_splitting_coefficient_α_eV_Å": 0, "conduction_spin_splitting_meV": 0, "conduction_spin_splitting_coefficient_α_eV_Å": 0}, "measured": ["Measured on Al3GaO6 (alloy, R-3c): band gap 7.88 eV (film, XPS energy-loss onset)."], "structure": {"cell": {"a": 4.816, "c": 26.233}, "sites": [["Ga", "6c", 0, 0, 0.0722], ["Al", "6c", 0, 0, 0.1751], ["Al", "6c", 0, 0, 0.3246], ["Al", "6c", 0, 0, 0.4272], ["O", "18f", 0.0011, 0.3114, 0.1259], ["O", "18f", 0.0115, 0.7051, 0.3746]], "relaxed_in": "r²SCAN", "starting_structure": "an ordered model of a disordered alloy, made by putting other elements into a structure from the Materials Project or the Crystallography Open Database and relaxing it with the learned potential PET-OMat"}, "ground_state": {"method": "r²SCAN", "program": "dft", "energy_above_hull_meV_per_atom": 13, "magnetic_order": "none"}, "notes_on_the_results": {"notes": ["Without the coupling, neither edge is a threefold level that lies clear of the other bands, so no split-off energy is given."]}, "run_times": {"this_property": ["r²SCAN+SOC single point with band energies (20 atoms, 50 k-points, with a search for the band edges over many further k-points): 11 s on 16 vCPUs (AMD EPYC)."]}}